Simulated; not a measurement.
{"formula": "Cu3GaGe", "space_group": "Pmmn", "property": "plasma frequency and Fermi velocity", "method": {"name": "r²SCAN", "program": "The DFT code and BoltzTraP2 26.3.1", "known_error": "In our tests on 28 metals, its plasma frequencies missed the measured ones by 13% in the median and were mostly too high, most of all in the magnets Fe and FeSn, at 1.7 and 2.6 times the measured."}, "notes": ["BoltzTraP2 interpolated the bands from 1680 irreducible k-points. The sums over the Fermi surface are at 300 K, without spin–orbit coupling. The plasma frequency is Drude's, unscreened. All electrons are taken to have one mean free path λ, which isn't calculated. Correlations that make electrons heavier are left out."], "structure": {"origin_choice": 2, "cell": {"a": 4.019, "b": 5.019, "c": 6.821}, "sites": [["Cu", "2a", 0.25, 0.25, 0.0842], ["Cu", "4e", 0.25, 0.5037, 0.7449], ["Ga", "2b", 0.25, 0.75, 0.1214], ["Ge", "2a", 0.25, 0.25, 0.4345]], "relaxed_in": "r²SCAN", "starting_structure": "a calculated one from the Alexandria database"}, "values": {"plasma_frequency_eV": 6.71, "rms_fermi_velocity_1e5_m_per_s": 9.5, "resistivity_times_mean_free_path_1e-16_ohm_m2": 10.8, "lowest_plasma_frequency_eV": 5.9, "highest_plasma_frequency_eV": 7.19, "resistivity_times_mean_free_path_along_best_axis_1e-16_ohm_m2": 9.7, "resistivity_times_mean_free_path_along_worst_axis_1e-16_ohm_m2": 13.5}, "ground_state": {"method": "r²SCAN", "program": "dft", "energy_above_hull_meV_per_atom": 89, "magnetic_order": "none"}, "notes_on_the_results": {"notes": ["The plasma frequency is 7.19 eV along a, 6.98 along c and 5.90 along b, with a root mean square of 6.71. On their own k-mesh, these sums have 0.26 states per eV and atom at the Fermi level.", "The resistivity times λ is 9.70 × 10⁻¹⁶ Ω m² along a, 10.0 along c and 13.5 along b, with a harmonic mean of 10.8."]}, "run_times": {"this_property": ["r²SCAN single point with band energies (10 atoms, 300 k-points, bands at 105 k-points): 40 s on 4 vCPUs (Intel Xeon).", "r²SCAN single point with band energies, 7 runs (10 atoms, 300 k-points): from 16 s to 32 s (both of those: bands at 840 k-points) on 16 vCPUs, summing to 3.0 min.", "BoltzTraP2, band interpolation and Boltzmann transport, 4 runs (10 atoms, 6 bands): from 14 s (648 irreducible k-points) to 27 s (1,680 irreducible k-points) on 4 vCPUs (Intel Xeon), summing to 76 s.", "Together these used 55 vCPU-minutes."]}}